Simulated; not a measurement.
{"formula": "BaPa4O10", "space_group": "I4/mmm", "property": "electric field gradients and quadrupole couplings", "method": {"name": "r²SCAN", "program": "dft", "known_error": "In our tests on 74 crystals, none a known magnet or with a U, 83 quadrupole couplings lay typically 10% from the measured ones, but small ones can be far off, and in four salts with nearly degenerate d orbitals Fe's Mössbauer splittings were mostly 1.6 to 3 times too large."}, "notes": ["The gradients are for atoms at rest. Vzz is the tensor's principal value of largest size. A coupling is the size of eQVzz/h, for the isotope's tabulated quadrupole moment Q (Stone, IAEA, INDC(NDS)-0833, 2021). A site's number counts its element's sites in the structure's order.", "Spin–orbit coupling is left out, which can move the gradients at and beside Pa. In our tests it moved some heavy elements' by next to nothing, and Bi's in Bi₂Se₃ by over half.", "The gradients are those of the magnetic state, whose order, uneven filling of the orbitals or slight distortion can give a site a gradient or an asymmetry that the structure's symmetry forbids. Where it makes a site's atoms differ, the largest is given. An NQR line leaves out the hyperfine field of that order, which would split it.", "The remaining notes are on the crystal's structure and ground state.", "Few compounds of Pa have been made, so a missing competing phase is likelier than usual.", "A partly filled 5f shell has several states in r²SCAN, and a calculation can end in one that is up to 0.1 eV per atom above the lowest, with another gap and another ranking of the magnetic orders.", "r²SCAN can give a metal moments that are too large, or that the real one lacks, and can choose the wrong order."], "caution": "Some of these results are doubtful; see the notes after them.", "values": {"sites": {"Ba": {"Vzz_1e21_V_per_m2": -22.9, "asymmetry": 0.0, "isotope": "137Ba", "quadrupole_coupling_size_MHz": 131, "highest_NQR_line_MHz": 65.3}, "Pa1": {"Vzz_1e21_V_per_m2": null}, "Pa2": {"Vzz_1e21_V_per_m2": null}, "O1": {"Vzz_1e21_V_per_m2": -0.12, "asymmetry": 0.0, "Vzz_axis": "along c", "isotope": "17O", "quadrupole_coupling_size_MHz": 0.077, "highest_NQR_line_MHz": 0.023}, "O2": {"Vzz_1e21_V_per_m2": -2.27, "asymmetry": 0.26, "Vzz_axis": "at right angles to c", "isotope": "17O", "quadrupole_coupling_size_MHz": 1.4, "highest_NQR_line_MHz": 0.416}, "O3": {"Vzz_1e21_V_per_m2": 0.05, "asymmetry": 0.67, "Vzz_axis": "along c", "isotope": "17O", "quadrupole_coupling_size_MHz": 0.034, "highest_NQR_line_MHz": 0.009}}}, "structure": {"cell": {"a": 3.85, "c": 28.711}, "sites": [["Ba", "2a", 0, 0, 0], ["Pa", "4e", 0, 0, 0.2016], ["Pa", "4e", 0, 0, 0.3969], ["O", "4d", 0, 0.5, 0.25], ["O", "8g", 0, 0.5, 0.0654], ["O", "8g", 0, 0.5, 0.1566]], "relaxed_in": "r²SCAN", "starting_structure": "a calculated one from the Alexandria database"}, "ground_state": {"method": "r²SCAN", "program": "dft", "energy_above_hull_meV_per_atom": 12, "magnetic_order": "ferromagnetic", "kind_of_order_is_decided_in_this_method": false}, "notes_on_the_results": {"notes": ["In 10²¹ V/m², Vzz comes out as +0.22 (asymmetry 0.00) at Pa1 and +22.1 (asymmetry 0.00) at Pa2. That isn't given as a value, since the f shell may be partly filled, and this calculation can't be relied on for which of its orbitals are filled.", "At O3, a coarser mesh of k-points changes the gradient by 10%.", "By Löwdin's projections, O1's p orbital along the axis of Vzz holds 1.60 electrons, and the two across it 1.60 each on average; O2's p orbital along the axis of Vzz holds 1.64 electrons, and the two across it 1.57 each on average; O3's p orbital along the axis of Vzz holds 1.60 electrons, and the two across it 1.60 each on average. These counts move charge from anions to cations, so they compare only between sites with like neighbours, and to about 0.03 electron. In our tests an imbalance of under 0.2 electron followed the gradient poorly.", "At Ba, a coarser mesh of k-points may change the gradient by up to a quarter, or by 0.04 × 10²¹ V/m² where it is small.", "The remaining notes are on the crystal's structure and ground state.", "The ground state's moments on protactinium are the spins alone, without the orbital moments that spin–orbit coupling brings. The real moments on protactinium, and their order, may be quite different, or they may vanish.", "The magnetic order is undecided, since the lowest states are too close to rank with confidence.", "The ground state's Fermi level lies about 0.5 eV above a gap of about 2.3 eV, with 2 electrons between them for every 15 atoms. r²SCAN puts the filled 5f levels of protactinium too high and the empty ones too low, which can close a gap, and then makes its magnetic order unreliable. Such salts are usually insulators, so the real crystal may well have a gap.", "Spin–orbit coupling takes the ground state's density of states at the Fermi level from 0.30 to 0.53 per eV per atom. So large a change may come from a sharp peak, and is then unreliable.", "Spin–orbit coupling takes the ground state's largest spin moment from 0.52 to 0.35 μB."]}, "run_times": {"this_property": ["r²SCAN single point with electric field gradients, 2 runs (15 atoms, spin-polarised): 67 s (400 k-points) and 2.0 min (1,152 k-points) on 16 vCPUs (Intel Xeon).", "r²SCAN single point (15 atoms, 400 k-points, spin-polarised): 60 s on 16 vCPUs (Intel Xeon).", "Together these used 66 vCPU-minutes."]}}